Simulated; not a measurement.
{"conductor": "Rh (fcc)", "boundary": "Σ9 (552)/(-1-12)[1-10] asymmetric tilt boundary", "disorientation_deg": 38.9, "series": ["The resistance of grain boundaries in Rh (fcc): the misorientation of the (114) twin, on other planes through [1-10]", "The resistance of the Σ9 (552)/(-1-12)[1-10] asymmetric tilt boundary in cubic conductors"], "method": "Landauer transmission at zero bias between two semi-infinite perfect crystals, from plane-wave PAW DFT in our DFT code, in r²SCAN, PBEsol and LAK (the meta-GGA of Lebeda, Aschebrock and Kümmel), all on one structure. The junction's potential comes from a slab of 203 atoms, with about 15 Å or more of each crystal, k-points that span 38 Å or more, a Gaussian smearing of 0.1 eV and no search for lower electronic states. Each crystal's potential comes from a bulk run of its own. The plane waves fade out smoothly around 450 eV in r²SCAN, 360 eV in PBEsol and 570 eV in LAK. The conductance per area, G, is averaged over the electrons' energies at 300 K, with the atoms at rest, and is summed over 201 inequivalent k-points in r²SCAN, which the program refined. With G₁ and G₂ the perfect crystals' ballistic conductances, the specific resistance is 1/G − (1/G₁ + 1/G₂)/2, a formula that takes the arriving electrons' directions to be randomised. 1 fΩ m² is 10⁻¹⁵ Ω m². In r²SCAN, PBEsol and LAK we left out the program's second self-consistent run, at 300 K and on refined k-points.", "structure_found_by": "The clean boundary is flat, ordered and at 0 K. 2,121 trials on interatomic potentials, ranked by the learned potential PET-MAD, proposed its forms. r²SCAN relaxed the best in a periodic bicrystal, whose boundaries are about 17 Å apart, and this is the lowest that ended soundly, or the simplest that ties with it. It was then set between two perfect crystals at r²SCAN's lattice, which were held at the offset of that bicrystal's grains, and r²SCAN relaxed the 23 Å between them again, in a slab with about 7 Å or more of each.", "tests": "On 15 ordered grain boundaries in 11 conductors, 25 Å of each crystal in the slab changed the resistance by at most 0.5%. Relaxing a region about 10 Å thicker around each of those boundaries changed its resistance by at most 2%. As a second code, SIESTA with TBtrans repeated 200 of our smaller ordered boundaries in PBEsol, on the same structures and by the same formula. Of those, 95 had a guest, and 183 were drawn at random. It gave no result on 2 more. Our DFT code's whole resistance differed from SIESTA's by a median 1.3%, and by at most 20%.", "lab_check": "This method missed its lab check. As a share of what measured polycrystals show for each boundary crossed, which is itself uncertain by up to twofold, the median resistance of clean coincidence boundaries was about 90% in Al, 20% in Cu and 20% in Ni. Against less certain measurements it was about 50% in Au and 80% in Mo. Aluminium's coherent twin resisted 9 times as much as in its one measurement, in each of two programs. Earlier studies by this method missed too, as real boundaries in bulk metals resisted more than the calculated ones.", "results": {"r²SCAN": {"specific_resistance_fOhm_m2": 0.411, "conductance_per_fOhm_m2": 1.181, "perfect_crystal's_ballistic_conductance_per_fOhm_m2": {"lower grain": 2.27, "upper grain": 2.31}, "percent_of_channels_reflected": {"lower grain": 48.1, "upper grain": 48.9}, "percent_that_must_reflect_for_want_of_a_channel_at_the_same_wavevector_of_this_cell": {"lower grain": 2.0, "upper grain": 4.0}, "program's_estimate_of_the_k_sum's_error_in_the_conductance_percent": 0.8}, "PBEsol": {"specific_resistance_fOhm_m2": 0.42, "conductance_per_fOhm_m2": 1.165, "perfect_crystal's_ballistic_conductance_per_fOhm_m2": {"lower grain": 2.26, "upper grain": 2.3}, "percent_of_channels_reflected": {"lower grain": 48.5, "upper grain": 49.3}, "percent_that_must_reflect_for_want_of_a_channel_at_the_same_wavevector_of_this_cell": {"lower grain": 3.0, "upper grain": 4.0}, "program's_estimate_of_the_k_sum's_error_in_the_conductance_percent": 0.8}, "LAK": {"specific_resistance_fOhm_m2": 0.397, "conductance_per_fOhm_m2": 1.205, "perfect_crystal's_ballistic_conductance_per_fOhm_m2": {"lower grain": 2.29, "upper grain": 2.33}, "percent_of_channels_reflected": {"lower grain": 47.5, "upper grain": 48.3}, "percent_that_must_reflect_for_want_of_a_channel_at_the_same_wavevector_of_this_cell": {"lower grain": 2.0, "upper grain": 4.0}, "program's_estimate_of_the_k_sum's_error_in_the_conductance_percent": 0.8}}, "range_across_methods_as_percent_of_their_mean": 5.4, "resistivity_that_one_such_boundary_across_a_line_every_10_nm_would_add_uOhm_cm": {"r²SCAN": 4.11, "PBEsol": 4.2, "LAK": 3.97}, "copper_calculated_likewise": {"boundary": "Σ9 (552)/(-1-12)[1-10] asymmetric tilt boundary", "specific_resistance_fOhm_m2": {"r²SCAN": 0.186, "PBEsol": 0.183, "LAK": 0.192}, "this_boundary's_over_that": {"r²SCAN": 2.2, "PBEsol": 2.3, "LAK": 2.1}}, "the_boundary": {"about": "In r²SCAN, for the clean boundary in the periodic bicrystal. A bond joins atoms within 3.24 Å. An atom is disturbed if its neighbours lie, as a root mean square, over a tenth of the shortest bond from their places in either grain.", "lattice_constants_A": [3.801, 3.801, 3.801], "energy_J_m2": 1.307, "excess_volume_A3_per_A2": 0.25, "repeat's_area_A2": 53.1, "the_boundary's_plane_is": "no mirror or glide plane", "disturbed_atoms_per_nm2": 39.6, "net_bonds_missing_per_nm2": 22.6, "shortest_distances_A": {"bicrystal": {"Rh–Rh": 2.38}, "bulk": {"Rh–Rh": 2.69}}}, "its_electrons": {"method": "r²SCAN", "percent_reflected_at_0.15_eV_below_the_Fermi_level_at_it_and_0.15_eV_above": [49, 48, 48], "least_and_most_Bader_charge_e": {"between_the_crystals": {"Rh": [-0.03, 0.04]}, "in_the_lower_crystal": {"Rh": 0.0}}}, "structure": {"repeat_in_the_plane_A": [[2.6874, 0.0, 0.0], [0.0, 19.7486, 0.0]], "lower_crystal": {"fills_the_heights_below_A": 4.438, "vectors_A": [[-2.6874, 0.0, 0.0], [0.0, -19.7486, 0.0], [1.3437, -5.8514, 0.2586]], "atoms_A": [["Rh", 0.0, 19.749, 7.671]]}, "atoms_between_A": [["Rh", 0.0, 10.962, 4.559], ["Rh", 1.344, 5.114, 4.828], ["Rh", 0.0, 19.023, 5.083], ["Rh", 1.344, 13.16, 5.339], ["Rh", 0.0, 7.301, 5.615], ["Rh", 1.344, 1.47, 5.869], ["Rh", 0.0, 15.361, 6.106], ["Rh", 1.344, 9.498, 6.375], ["Rh", 0.0, 3.655, 6.648], ["Rh", 1.344, 17.566, 6.881], ["Rh", 0.0, 11.699, 7.141], ["Rh", 1.344, 5.838, 7.435], ["Rh", 0.0, 0.016, 7.678], ["Rh", 1.344, 13.898, 7.905], ["Rh", 0.0, 8.041, 8.192], ["Rh", 1.344, 2.207, 8.47], ["Rh", 0.0, 16.106, 8.677], ["Rh", 1.344, 10.233, 8.955], ["Rh", 0.0, 4.377, 9.27], ["Rh", 1.344, 18.311, 9.474], ["Rh", 0.0, 12.424, 9.723], ["Rh", 1.344, 6.579, 10.017], ["Rh", 0.0, 0.751, 10.28], ["Rh", 1.344, 14.626, 10.456], ["Rh", 0.0, 8.781, 10.778], ["Rh", 1.344, 2.9, 11.111], ["Rh", 0.0, 16.822, 11.227], ["Rh", 1.344, 10.957, 11.544], ["Rh", 0.0, 5.14, 11.835], ["Rh", 1.344, 19.037, 12.066], ["Rh", 0.0, 13.157, 12.262], ["Rh", 1.344, 7.353, 12.587], ["Rh", 1.344, 15.309, 13.017], ["Rh", 0.0, 1.454, 13.034], ["Rh", 0.0, 9.523, 13.38], ["Rh", 1.344, 3.689, 13.632], ["Rh", 0.0, 17.471, 13.756], ["Rh", 1.344, 11.772, 14.092], ["Rh", 0.0, 5.976, 14.409], ["Rh", 1.344, 19.51, 14.666], ["Rh", 0.0, 13.942, 14.899], ["Rh", 1.344, 8.143, 15.299], ["Rh", 1.344, 16.135, 15.512], ["Rh", 0.0, 10.366, 15.88], ["Rh", 0.0, 3.856, 15.878], ["Rh", 0.0, 1.365, 16.069], ["Rh", 1.344, 12.519, 16.685], ["Rh", 1.344, 5.93, 16.733], ["Rh", 0.0, 18.233, 16.765], ["Rh", 1.344, 9.332, 17.806], ["Rh", 1.344, 2.846, 17.863], ["Rh", 1.344, 15.989, 17.882], ["Rh", 0.0, 0.604, 18.512], ["Rh", 0.0, 13.828, 18.527], ["Rh", 0.0, 7.21, 18.577], ["Rh", 1.344, 11.588, 19.225], ["Rh", 1.344, 18.21, 19.233], ["Rh", 1.344, 5.029, 19.291], ["Rh", 0.0, 9.425, 20.08], ["Rh", 0.0, 2.847, 20.12], ["Rh", 0.0, 16.007, 20.125], ["Rh", 1.344, 0.631, 20.831], ["Rh", 1.344, 13.797, 20.857], ["Rh", 1.344, 7.229, 20.89], ["Rh", 0.0, 11.614, 21.592], ["Rh", 0.0, 18.196, 21.605], ["Rh", 0.0, 5.035, 21.631], ["Rh", 1.344, 9.429, 22.416], ["Rh", 1.344, 2.833, 22.427], ["Rh", 1.344, 16.006, 22.431], ["Rh", 0.0, 0.64, 23.162], ["Rh", 0.0, 13.809, 23.173], ["Rh", 0.0, 7.233, 23.189], ["Rh", 1.344, 11.619, 23.932], ["Rh", 1.344, 18.203, 23.943], ["Rh", 1.344, 5.033, 23.952], ["Rh", 0.0, 2.839, 24.742], ["Rh", 0.0, 9.427, 24.735], ["Rh", 0.0, 16.007, 24.741], ["Rh", 1.344, 0.645, 25.502], ["Rh", 1.344, 7.231, 25.514], ["Rh", 1.344, 13.814, 25.507], ["Rh", 0.0, 18.205, 26.279], ["Rh", 0.0, 5.039, 26.283], ["Rh", 0.0, 11.624, 26.275], ["Rh", 1.344, 16.009, 27.058], ["Rh", 1.344, 2.841, 27.056], ["Rh", 1.344, 9.428, 27.053]], "upper_crystal": {"fills_the_heights_above_A": 27.448, "vectors_A": [[2.6874, 0.0, 0.0], [0.0, 6.5829, 0.0], [-1.3437, -2.1943, 0.7758]], "atoms_A": [["Rh", 1.344, 24.783, 23.957]]}}, "run_times": ["r²SCAN relaxation between two leads, in our DFT code (142 atoms): 24 s on one H100.", "r²SCAN transmission in our DFT code (203 atoms): 175 s on one H100.", "PBEsol transmission in our DFT code (203 atoms): 143 s on one H100.", "LAK transmission in our DFT code (203 atoms): 208 s on one H100."]}